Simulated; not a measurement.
{"formula": "CaAlF5", "space_group": "C2/c", "property": "point defect", "of": {"defect": "Al vacancy"}, "method": {"name": "r²SCAN supercell at one k-point, searched from several starting structures in PBEsol, corrected for its size, and set against HSE06's band edges", "program": "VASP 6.6.1, with our DFT code for the band edges and the permittivity, and pydefect 0.10.1 for the correction", "known_error": "This sort of defect wasn't checked systematically, but donors' levels deeper than 0.1 eV were 0.4 eV from measured ones on average, and anion vacancies' 0.6 eV; formation energies were 0.5 eV off for Schottky and Frenkel pairs, nearly all in halides, and a like calculation of neutral oxygen vacancies was 0.8 eV off."}, "notes": ["Charges from +3 to −3 were calculated, in a supercell of 70 atoms whose images lie 9.7 Å apart. There, at one mean-value k-point, away from Γ, VASP relaxed 52 defect structures with PBEsol, and then, with r²SCAN, the best at each charge that the defect held. A relaxation stops, often at its first step in the second functional, once it is predicted to gain under 4 meV more in the first or 8 meV in the second, and that gain is counted. One that runs out of steps may have up to 50 meV left. The size correction (after Kumagai and Oba) uses a static permittivity of 4.4 to 6.6 by axis.", "Each charge's spin was chosen at a k-point that splits degenerate levels, and in PBEsol unless another came close there, so a higher one may be the true one. Only the nearest neighbours are listed, so longer bonds may be left out.", "The remaining notes are on the crystal's structure and ground state.", "The gap of a halide in r²SCAN is typically 25 to 35% too narrow, by our tests."], "caution": "Some of these results are doubtful; see the notes after them.", "values": {"stable_charges": null, "transition_levels": null, "formation_energy_with_fermi_level_at_valence_band_top_eV": null, "formation_energy_with_fermi_level_in_mid_gap_eV": null}, "structure": {"cell": {"a": 8.722, "b": 6.311, "c": 7.324, "beta": 114.95}, "sites": [["Ca", "4e", 0, 0.4553, 0.25], ["Al", "4a", 0, 0, 0], ["F", "4e", 0, 0.0598, 0.25], ["F", "8f", 0.0123, 0.2836, 0.9725], ["F", "8f", 0.2219, 0.0188, 0.6139]], "relaxed_in": "r²SCAN", "starting_structure": "a measured one from the Crystallography Open Database"}, "ground_state": {"method": "r²SCAN", "program": "our DFT code", "energy_above_hull_meV_per_atom": 5, "magnetic_order": "none"}, "notes_on_the_results": {"notes": ["The band edges are HSE06's, by our DFT code, 9.6 eV apart. Aligned by the mean electrostatic potential, HSE06's valence-band top lies 1.11 eV below r²SCAN's, and its conduction-band bottom 0.31 eV above r²SCAN's, whose gap is 8.21 eV with the supercell's settings. Unless it is said below, a deep level stays put while those edges move, so its depth changes by that edge's shift.", "The defect's levels aren't settled, since at a charge of +1 and −1 a run didn't finish or didn't settle.", "The study goes on without counting those runs of the defect, so none of the numbers below is settled. As the Fermi level rises through the gap, the defect's charge goes from +2 to +1, then 0, then −1, then −2, then −3. (+2/+1) lies 0.50 eV above the valence-band top and 9.14 eV below the conduction-band bottom. (+1/0) lies 1.14 eV above the valence-band top and 8.49 eV below the conduction-band bottom. (0/−1) lies 2.13 eV above the valence-band top and 7.50 eV below the conduction-band bottom. (−1/−2) lies 3.51 eV above the valence-band top and 6.12 eV below the conduction-band bottom. (−2/−3) lies 3.67 eV above the valence-band top and 5.96 eV below the conduction-band bottom.", "At a charge of −3, one F atom nearby moves 1.2 Å, and then has 2 Ca at 2.14 to 2.35 Å, while 3 other F atoms move 1.0 to 1.2 Å. At a charge of −2, with one unpaired electron and 92% of the atoms' spin on four F, one F atom nearby moves 1.2 Å, and then has 2 Ca at 2.27 to 2.46 Å and 2 F at 2.56 Å, while 3 other F atoms move 0.7 to 1.2 Å. At a charge of −1, with two unpaired electrons and 98% of the atoms' spin on four F, its 6 nearest F (at first 1.76 to 1.87 Å away) move by up to 0.2 Å outwards. At a charge of 0, with one unpaired electron and 46% of the atoms' spin on one F, one F atom nearby moves 2.7 Å, into the empty site, and then has 1 F at 1.75 Å, while one other F atom moves 1.7 Å, and two F have formed a bond of 1.62 Å. At a charge of +1, one F atom nearby moves 1.8 Å, and then has 1 F at 1.42 Å, while one other F atom moves 1.5 Å, and 4 atoms have between them formed 2 F–F bonds of 1.42 to 1.46 Å.", "Formation energy, not settled: 0.55 eV with the Fermi level in mid-gap (4.05 eV at the valence-band top and −13.90 eV at the conduction-band bottom), under the conditions of growth that favour the defect most, with a chemical potential, counted from the element at 0 K, of −12.21 eV for Al, in equilibrium with F₂ gas at 1000 K and 1 bar and solid AlF₃ from the Materials Project. Under the conditions that favour it least, it costs 12.21 eV more. Where the energy is below zero, the defect would form until it had moved the Fermi level. These energies put the crystal 5 meV per atom above its competing phases of other formulas, which is within the functional's error, so it is taken as level with them, which narrows the chemical potentials' range or fixes them.", "At a charge of −2 the defect can capture an electron from the conduction-band bottom, which frees 5.96 eV. Its luminescence isn't settled, since its levels aren't, so these numbers are only for information. The atoms then move, by 3.5 amu^½ Å in mass-weighted distance, and give 1.55 eV to phonons, so the emission peaks at 4.42 eV. Of that relaxation, 0.87 eV is the correction for the cell's size, mostly for the ions' polarisation beyond it. The motion and its forces are only those within the cell. By the forces that set off that motion, the phonons' mean energy is 43 meV, and so the Huang–Rhys factor is 36. That makes the band 0.61 eV wide at half its height in the cold, and 0.74 eV at 300 K. The two states' parabolas cross 3.2 eV up, which is the classical barrier to capture without light. Any error in HSE06's gap passes into these energies.", "At a charge of +1 and −1 at least one starting structure didn't settle, or rearranged the whole cell, and is left out. At a charge of −1 or above, the vacancy's holes can bond the anions around it in many ways. So further starting structures brought those anions together, or moved one towards the empty site. The most promising new structures, if any, were also relaxed in r²SCAN, and count where it finds them clearly lower. A still lower one isn't ruled out. Not every starting structure settled in the search for a distortion that traps a hole at a charge of −3, so a lower state at a charge of −2 may have been missed.", "These further numbers aren't settled. At a charge of −2 the search for a trapped hole found one that is bound by 6.12 eV, but without the hole that structure relaxes in PBEsol to 0.35 eV below the counted one at −3. The distortion that traps the hole costs 1.56 eV, so that its light would peak at 1.94 eV."]}, "run_times": {"this_property": ["Our DFT code, r²SCAN single point (14 atoms, 60 k-points): 7 s on 4 vCPUs (AMD EPYC).", "Our DFT code, HSE06 single point with band energies (14 atoms, 32 k-points, bands at 2 k-points): 44 s on 16 vCPUs (AMD EPYC).", "Our DFT code, r²SCAN single point with band energies (14 atoms, 100 k-points, bands at 4 k-points): 11 s on 4 vCPUs (AMD EPYC).", "Our DFT code, r²SCAN DFPT Γ-point phonons, permittivity and Born charges with their ground state (14 atoms, 60 k-points, further k-points of its own for the field's response): 19 s on 16 vCPUs (AMD EPYC).", "pydefect, finite-size charge corrections, 56 runs: 2 to 5 s each on 4 vCPUs, summing to 2.4 min.", "Its runs, timed or not, include those on the perfect crystal, and any on an element, but not those behind its hull of competing phases."]}}